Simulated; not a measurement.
{"material": "amorphous Zr₇₀Ti₃₀ oxide", "family": "amorphous high-κ oxides", "design": {"base": "Zr", "second": "Ti", "second_percent": 30, "third": null, "third_percent": 0, "fourth": null, "fourth_percent": 0, "nitrogen": 0}, "nominal_atomic_percent": {"O": 66.67, "Ti": 10.0, "Zr": 23.33}, "method": "One cell of this glass, which learned potentials quenched from the melt and DFT then relaxed. One cell's values scatter about the glass's. Springs kept the hot anions from pairing. So fast a quench leaves more disorder than a real glass has, and the composition may really crystallise or unmix. VASP then calculated the cells in r²SCAN+rVV10 at one k-point, without spin. A cell counts as relaxed if no force is over 0.15 eV/Å. A learned potential proposes how the ions follow a strain or a field, and directions in which it slides are pinned. That can leave one cell's modulus a fifth too high. The moduli are Voigt's averages, an upper bound. Neighbours are counted within 1.32 times the cation's usual distance to its three nearest anions, and their means are over the cations. The mean bond length averages each kind of bond's median. The formation energy is from the elements' crystals and molecules, whose runs had their own cutoff and k-meshes, with no correction. The electrons' responses are plain r²SCAN's. The spectrum is of independent electrons on a finer mesh, with the empty bands raised by HSE06's shift. Tauc's line is fitted where α is 30,000 to 200,000 per cm, and no gap is given where it ends well below the cells' lowest transitions. The index is at 633 nm, from ε∞ in a finite field, with that spectrum's dispersion.", "check_against_measurements": {"summary": "Against measurements on dense films and bulk glasses of oxides and oxynitrides, this method's mean error, and its root-mean-square error in a change, were: density 1% low and 5% (45 cases); Young's modulus 18% low and 21% (29 cases); index 1% high and 3% (34 cases); dielectric constant κ 3% low and 37% (76 cases); Tauc gap 13% low and 23% (31 cases, and 1 with no value). Over amorphous materials of all sorts, they were 1% high and 2% for 50 bond lengths, and 1% high and 13% for 53 coordination numbers. No formation energy or thermal conductivity was compared.", "properties": {"density": {"bar": "met", "least_change_taken_as_resolved": "12%"}, "Young's modulus": {"bar": "missed, with an error in a change of 21% (23% among films), against a bar of 11% and 64% for predicting no change", "least_change_taken_as_resolved": "26%"}, "refractive index": {"bar": "missed, with an error in a change of 4.1% among films, against a bar of 3.5% and 19% for predicting no change", "least_change_taken_as_resolved": "7%"}, "dielectric constant κ": {"bar": "missed, with an error in a change of 37% (45% among films), against a bar of 15% and 90% for predicting no change", "least_change_taken_as_resolved": "57%"}, "Tauc gap": {"bar": "missed, with an error in a change of 23%, against a bar of 9% and 39% for predicting no change", "least_change_taken_as_resolved": "26%"}, "mean bond length": {"bar": "missed, with an error in a change of 2.7% among films, against a bar of 2% and 22% for predicting no change", "least_change_taken_as_resolved": "4%"}, "mean coordination number": {"bar": "missed, with an error in a change of 13% (15% among films), against a bar of 10% and 69% for predicting no change", "least_change_taken_as_resolved": "17%"}}}, "known_limit": "In the comparison with measurements, five of nine films with much La or Zr had a calculated κ of 1.6 to 1.8 times the measured one, though two of LaLuO₃ had a third too little. So a rise in κ that comes from adding either may not be real.", "atoms_in_the_cell": {"O": 66, "Ti": 10, "Zr": 23}, "density_g_per_cm3": 5.071, "youngs_modulus_gpa": 145.276, "mean_coordination": 6.333, "mean_bond_length_angstrom": 2.078, "formation_energy_ev_per_atom": -3.56, "static_dielectric_constant": 26.223, "refractive_index": 2.261, "tauc_gap_ev": 4.341, "bulk_modulus_gpa": 133.395, "shear_modulus_gpa": 55.092, "electronic_dielectric_constant": 4.899, "hse06_gap_between_levels_at_gamma_ev": 4.288, "failures": [], "structure_from_the_learned_potential": {"cubic_cell_side_angstrom": 10.617, "positions_angstrom": {"O": [[1.952, 8.304, 0.954], [6.031, 8.192, 0.215], [3.09, 6.299, 1.713], [0.345, 7.665, 9.566], [10.408, 2.602, 0.281], [1.222, 5.61, 3.84], [10.611, 0.202, 6.96], [8.228, 2.239, 1.749], [9.996, 3.09, 5.161], [1.69, 2.129, 7.171], [9.03, 10.347, 1.478], [8.66, 5.707, 8.879], [6.804, 0.179, 0.255], [5.24, 9.882, 2.046], [5.423, 6.136, 8.379], [1.723, 7.824, 5.164], [5.326, 2.697, 0.205], [3.624, 7.481, 9.959], [1.872, 3.637, 1.754], [8.494, 5.098, 0.941], [4.09, 0.973, 7.522], [6.1, 5.29, 0.158], [3.575, 2.488, 3.906], [0.437, 6.213, 1.462], [8.595, 0.919, 4.249], [7.406, 3.51, 3.631], [3.609, 3.77, 7.75], [8.781, 1.786, 7.494], [5.126, 4.175, 2.619], [3.286, 8.776, 3.14], [4.097, 6.629, 6.238], [5.275, 1.35, 5.192], [1.244, 0.013, 10.573], [6.484, 7.062, 5.257], [10.042, 4.03, 2.831], [5.129, 3.937, 5.446], [3.293, 0.914, 1.762], [7.97, 5.01, 6.471], [3.1, 4.784, 9.984], [0.293, 5.68, 6.158], [2.517, 0.347, 5.043], [7.592, 8.471, 8.896], [9.472, 10.341, 9.601], [6.23, 3.712, 7.887], [0.21, 8.905, 2.523], [9.552, 8.034, 7.072], [2.479, 4.199, 5.345], [5.087, 9.051, 7.888], [0.103, 1.22, 2.823], [7.791, 3.03, 9.966], [10.161, 9.351, 4.906], [2.41, 2.122, 9.851], [8.591, 7.896, 0.786], [10.427, 3.674, 7.844], [5.707, 1.547, 2.618], [3.485, 6.284, 4.063], [6.883, 0.268, 8.272], [5.614, 7.477, 2.698], [4.322, 10.334, 10.156], [8.048, 9.034, 3.507], [7.529, 9.627, 6.15], [1.994, 6.278, 7.822], [2.334, 9.267, 7.744], [0.531, 5.005, 9.839], [9.164, 6.398, 4.167], [4.912, 9.369, 5.003]], "Ti": [[9.057, 2.43, 3.469], [10.445, 2.156, 6.703], [4.862, 7.576, 4.327], [5.675, 2.949, 3.95], [9.699, 10.249, 3.357], [10.203, 5.032, 4.534], [5.057, 0.994, 0.94], [6.186, 9.559, 9.364], [2.235, 5.987, 5.701], [10.257, 4.606, 1.075]], "Zr": [[1.424, 1.723, 1.248], [4.152, 8.188, 1.272], [3.729, 7.528, 8.0], [8.814, 10.012, 7.724], [1.8, 3.67, 8.738], [3.504, 2.483, 6.095], [7.255, 9.199, 1.693], [5.72, 10.504, 6.539], [6.015, 5.397, 6.528], [1.347, 9.642, 5.943], [6.883, 3.785, 1.362], [1.647, 7.474, 2.956], [8.424, 7.964, 5.197], [8.239, 3.718, 8.067], [3.077, 4.416, 3.147], [2.792, 0.288, 8.993], [7.517, 6.705, 10.22], [10.591, 9.06, 0.434], [10.399, 6.412, 8.036], [1.913, 6.402, 10.562], [4.063, 0.246, 3.636], [8.743, 1.374, 10.616], [4.936, 4.253, 9.385]]}}, "structure_relaxed_by_dft": {"cubic_cell_side_angstrom": 10.596, "positions_angstrom": {"O": [[1.945, 8.304, 0.95], [6.011, 8.18, 0.215], [3.082, 6.291, 1.718], [0.35, 7.638, 9.536], [10.379, 2.581, 0.257], [1.224, 5.594, 3.822], [0.006, 0.199, 6.958], [8.216, 2.229, 1.747], [9.968, 3.079, 5.167], [1.69, 2.111, 7.192], [8.999, 10.334, 1.479], [8.647, 5.687, 8.878], [6.781, 0.185, 0.253], [5.228, 9.881, 2.046], [5.435, 6.134, 8.371], [1.731, 7.795, 5.15], [5.306, 2.692, 0.207], [3.612, 7.466, 9.937], [1.849, 3.639, 1.737], [8.474, 5.101, 0.963], [4.084, 0.966, 7.501], [6.08, 5.279, 0.165], [3.574, 2.485, 3.883], [0.425, 6.213, 1.46], [8.577, 0.907, 4.25], [7.399, 3.51, 3.628], [3.617, 3.76, 7.738], [8.795, 1.776, 7.548], [5.117, 4.183, 2.616], [3.284, 8.748, 3.143], [4.098, 6.601, 6.233], [5.275, 1.357, 5.176], [1.237, 0.013, 10.528], [6.472, 7.054, 5.24], [10.027, 4.01, 2.83], [5.116, 3.936, 5.431], [3.273, 0.905, 1.756], [7.985, 5.031, 6.461], [3.103, 4.783, 9.969], [0.292, 5.685, 6.123], [2.511, 0.346, 5.029], [7.565, 8.444, 8.865], [9.443, 10.296, 9.59], [6.227, 3.708, 7.851], [0.196, 8.881, 2.514], [9.539, 8.013, 7.056], [2.462, 4.179, 5.337], [5.083, 9.027, 7.879], [0.094, 1.22, 2.812], [7.76, 3.043, 9.955], [10.142, 9.325, 4.9], [2.427, 2.131, 9.842], [8.573, 7.887, 0.771], [10.412, 3.702, 7.81], [5.698, 1.568, 2.598], [3.495, 6.258, 4.064], [6.871, 0.273, 8.258], [5.615, 7.485, 2.691], [4.298, 10.311, 10.136], [8.044, 9.007, 3.505], [7.52, 9.598, 6.137], [1.99, 6.229, 7.81], [2.341, 9.234, 7.718], [0.522, 4.98, 9.837], [9.151, 6.384, 4.121], [4.901, 9.357, 4.997]], "Ti": [[9.039, 2.414, 3.456], [10.432, 2.157, 6.706], [4.842, 7.569, 4.307], [5.67, 2.946, 3.951], [9.676, 10.22, 3.35], [10.177, 5.017, 4.51], [5.034, 0.987, 0.929], [6.173, 9.538, 9.346], [2.233, 5.969, 5.69], [10.238, 4.602, 1.068]], "Zr": [[1.414, 1.721, 1.231], [4.131, 8.177, 1.26], [3.722, 7.512, 7.982], [8.801, 9.989, 7.706], [1.804, 3.676, 8.722], [3.501, 2.476, 6.08], [7.234, 9.178, 1.701], [5.707, 10.488, 6.528], [6.008, 5.398, 6.512], [1.346, 9.61, 5.932], [6.864, 3.786, 1.378], [1.635, 7.46, 2.95], [8.408, 7.928, 5.194], [8.229, 3.719, 8.063], [3.071, 4.409, 3.127], [2.752, 0.295, 8.975], [7.483, 6.689, 10.189], [10.552, 9.023, 0.423], [10.375, 6.38, 8.007], [1.907, 6.39, 10.542], [4.062, 0.257, 3.625], [8.706, 1.364, 10.58], [4.937, 4.231, 9.369]]}}, "run_times": ["melt and quench on the learned potential PET-MAD-S 1.6 (with VASP's single points, to correct its pressure), 6 runs (99 to 102 atoms): 5,147 to 8,350 s each on 4 vCPUs (AMD EPYC, Intel Xeon).", "r²SCAN+rVV10 relaxation in VASP, 6 runs (99 to 102 atoms): 471 to 977 s each on 16 vCPUs (AMD EPYC, Intel Xeon).", "r²SCAN response to a field in VASP, 4 runs (99 to 102 atoms): 1,014 to 2,519 s each on 16 vCPUs (AMD EPYC, Intel Xeon).", "r²SCAN+rVV10 force constants in VASP, 4 runs (99 to 102 atoms): 714 to 837 s each on 16 vCPUs (AMD EPYC).", "r²SCAN+rVV10 elastic constants in VASP, 6 runs (99 to 102 atoms): 895 to 1,603 s each on 16 vCPUs (AMD EPYC, Intel Xeon).", "HSE06 levels in VASP, 4 runs (99 to 102 atoms): 207 to 329 s each on 16 vCPUs (AMD EPYC, Intel Xeon).", "r²SCAN optical spectrum in VASP, 4 runs (99 to 102 atoms): 570 to 975 s each on 16 vCPUs (AMD EPYC, Intel Xeon)."]}